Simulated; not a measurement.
{"formula": "Ce4NpO10", "space_group": "I4/mmm", "property": "effective masses", "method": {"name": "r²SCAN without spin–orbit coupling or phonons, as the bare bands' conductivity masses, averaged over each edge's carriers at 300 K", "program": "The DFT code and BoltzTraP2 26.3.1"}, "notes": ["A carrier's mass is the harmonic mean over directions.", "The distance to the next band is the least at one k-point, among the states within 0.1 eV of the edge.", "A density-of-states mass is that of one band with both spins which would hold as many carriers.", "The moments are held in their order, which a real crystal may have lost at 300 K. Another order, even of nearly the same energy, can halve or double a heavy mass.", "Values are capped at 50 mₑ. A heavier mass is only rough, and the interpolation's noise can make it far too light.", "In reality an actinide's 5f bands are much changed by spin–orbit coupling and by correlation, which are left out, so the figures for any edge that is made of them are only a rough guide.", "Coordinates of k are in the reciprocal axes of the conventional cell.", "The remaining notes are on the crystal's structure and ground state.", "A partly filled 5f shell has several states in r²SCAN, and a calculation can end in one that is up to 0.1 eV per atom above the lowest, with another gap and another ranking of the magnetic orders.", "The ground state's moments on neptunium are the spins alone, without the orbital moments that spin–orbit coupling brings. The real moments on neptunium, and their order, may be quite different, or they may vanish.", "r²SCAN puts the filled 5f levels of neptunium too high and the empty ones too low, so the real gap may be much wider than r²SCAN's, as it was by 1.5 to 2 eV in our tests of three dioxides.", "The ground state's two gaps alone don't show whether spin–orbit coupling has inverted the bands.", "With spin–orbit coupling a gap in r²SCAN is usually too narrow, unless the bands are inverted, so it needn't be nearer the real one than the gap without.", "r²SCAN can choose the wrong magnetic order, or give one to a crystal that really has none."], "caution": "Some of these results are doubtful; see the notes after them.", "values": {"electron_mass_mₑ": 21, "electron_masses_by_direction_mₑ": {"in the ab plane": 15, "along c": "over 50"}, "electron_density_of_states_mass_mₑ": 21, "effective_density_of_conduction_states_at_300_K_per_cm3": 2.4e+21, "conduction_bottom_at": "zone-boundary point k = (0.5, 0, 0.5)", "distance_to_the_next_conduction_band_of_its_spin_eV": 0.0, "distance_to_the_conduction_bottom_of_the_other_spin_eV": 0.02, "hole_mass_mₑ": 6.4, "hole_masses_by_direction_mₑ": {"in the ab plane": 4.3, "along c": "over 50"}, "hole_density_of_states_mass_mₑ": 3.4, "effective_density_of_valence_states_at_300_K_per_cm3": 1.6e+20, "valence_top_at": "zone-boundary point k = (0.5, 0.5, 0)", "distance_to_the_next_valence_band_of_its_spin_eV": 0.19, "distance_to_the_valence_top_of_the_other_spin_eV": 1.96}, "structure": {"cell": {"a": 3.843, "c": 27.166}, "sites": [["Ce", "4e", 0, 0, 0.2], ["Ce", "4e", 0, 0, 0.4], ["Np", "2a", 0, 0, 0], ["O", "4d", 0, 0.5, 0.25], ["O", "8g", 0, 0.5, 0.0493], ["O", "8g", 0, 0.5, 0.1499]], "relaxed_in": "r²SCAN", "starting_structure": "a guess, made by putting other elements into another crystal's structure, and relaxing or resizing it with learned potentials"}, "ground_state": {"method": "r²SCAN", "program": "dft", "energy_above_hull_meV_per_atom": 1, "magnetic_order": "ferromagnetic", "kind_of_order_is_decided_in_this_method": false}, "notes_on_the_results": {"notes": ["Spin–orbit coupling, which is left out, takes much of r²SCAN's gap, so the real masses may be far from these, and even several times lighter.", "Electrons, whose edge lies at the zone-boundary point k = (0.5, 0, 0.5): 15.2 mₑ in the ab plane and 110 along c, with a harmonic mean of 21.3. Their density-of-states mass, that of one band with both spins which would hold as many carriers as all their valleys do, is 21.0 mₑ. At the edge's own wavevector, the next band of its spin lies 0.02 eV higher. Among the states within 0.1 eV of the edge, that vertical distance falls to zero. The other spin's edge lies about 0.02 eV higher.", "Holes, whose edge lies at the zone-boundary point k = (0.5, 0.5, 0): 4.26 mₑ in the ab plane and over 100000 along c, with a harmonic mean of 6.39. Their density-of-states mass, that of one band with both spins which would hold as many carriers as all their valleys do, is 3.44 mₑ. At the edge's own wavevector, the next band of its spin lies 0.35 eV lower. Among the states within 0.1 eV of the edge, that vertical distance falls to about 0.19 eV. The other spin's edge lies about 1.96 eV lower.", "The gap of these bands, 0.30 eV, is well under HSE06's, 1.98, so their edges may be other states than the real ones, or have other shapes.", "The conduction band may be cerium's 4f, which r²SCAN misplaces.", "The remaining notes are on the crystal's structure and ground state.", "The magnetic order is undecided, since the lowest states are too close to rank with confidence.", "The magnetic order is in doubt, since the runs that ranked the orders may have filled the orbitals differently."], "on_the_method": {"known_error": "We have no test on magnets or on bands as narrow as its electrons' and holes', whose masses depend strongly on the functional, and whose real carriers often hop as small polarons."}}, "run_times": {"this_property": ["r²SCAN single point with band energies, 4 runs (15 atoms, 200 k-points, spin-polarised): from 54 s (bands at 35 k-points) to 81 s (bands at 320 k-points) on 16 vCPUs (Intel Xeon), summing to 4.8 min.", "r²SCAN single point with band energies (15 atoms, 200 k-points, bands at 1 k-point, spin-polarised): 2.1 min on 4 vCPUs (Intel Xeon).", "BoltzTraP2, band interpolation and Boltzmann transport (15 atoms, 38 bands, 159 irreducible k-points): 13 s on 4 vCPUs (AMD EPYC).", "Together these used 87 vCPU-minutes."]}}